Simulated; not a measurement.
{"material": "amorphous SiO₂/largely crystalline HfO₂ with an oxide layer of 50% Cs and 50% Nb", "family": "dipole layers between amorphous silica and largely crystalline hafnia", "design": {"dopant": "Cs", "codopant": "Nb", "share": 50}, "added_cations_1e14_per_cm2": {"Cs": 3.63, "Nb": 3.63}, "method": "Learned potentials made this structure. NEP89 quenched the two films, and PET-MAD relaxed them, and then, with every mass set to 25 u, melted the middle of the stack at 5000 K, held it at 3200 K for 4.5 ps, cooled it to 1400 K in 9 ps and then to 100 K, and relaxed it. r²SCAN at 500 eV (PAW, Γ point, dipole correction) then relaxed it for up to 12 steps, towards 0.12 eV/Å. Atoms tagged 0 stayed where the potentials put them, and those tagged 2 moved as one body. The undoped stacks' and crystalline oxides' values were calculated beforehand in the DFT code, with the same PAW files. A threshold shift is the vacuum step of a blank, which is the same stack with a layer of HfO₂, less this stack's.", "check_against_measurements": "This method missed its check: for six elements, differences between mean shifts were 0.32 V off, where 0.25 was allowed and predicting no change gives 0.44. That supports a large change's direction, and not its size. The other quantities are unchecked. No measured shift was compared for Cs. No measured shift was compared for Nb.", "limits": "There is no silicon channel, gate metal or fixed charge, and the layer was put at the interface by hand. The potentials have no explicit long-range electrostatics. PET-MAD's energies favour large dipoles more than r²SCAN's do, so it probably exaggerates differences between layers. The slab's free faces can set its gap. The melt's height is fixed by an assumed volume for each oxide, which the added thickness mostly repeats.", "note": "This is one small glass. Its step scatters from glass to glass by 0.6 to 1.2 V, depending on the layer, so only the mean of many is a prediction. A state's shares are as the DFT code divides it among the atoms, and another division would give other shares.", "zero_of_the_shifts": "The blank only adds HfO₂ to HfO₂, which should shift nothing, yet its vacuum step lies 0.26 ± 0.05 V from that of the stack with no layer, for an unknown cause. So the zero of these shifts is unsure by about that much, and those from the blank were mostly more negative than the measured ones.", "threshold_shift_of_all_cells_V": {"mean": -1.12, "standard_error": 0.103, "cells": 126, "mean_from_the_stack_with_no_layer": -0.86}, "r2SCAN": {"vacuum_step_hafnia_less_silica_eV": 0.268, "slab_gap_eV": 3.433, "highest_filled_state_shares": {"O": 0.95, "Si": 0.0, "Hf": 0.05, "Nb": 0.0, "Cs": 0.0}, "lowest_empty_state_shares": {"O": 0.32, "Si": 0.01, "Hf": 0.01, "Nb": 0.66, "Cs": 0.0}, "threshold_shift_V": -1.234, "largest_force_left_eV_per_angstrom": 0.102, "dopants": {"Cs": {"effective_coordination_number": 6.34, "oxygen_bond_angstrom": 3.171, "share_of_its_oxygens_on_Si": 0.61, "share_of_its_oxygens_on_Hf": 0.35}, "Nb": {"effective_coordination_number": 4.89, "oxygen_bond_angstrom": 1.922, "share_of_its_oxygens_on_Si": 0.22, "share_of_its_oxygens_on_Hf": 0.56}}, "Si_O_Si_bridges": 44, "oxygens_on_one_Si": 8, "O_O_bonds": 0}, "HSE06_on_that_structure": {"vacuum_step_hafnia_less_silica_eV": 0.213, "slab_gap_eV": 4.536}, "structure_from_the_learned_potentials": {"cell_angstrom": [10.5, 10.5, 30.0], "elements": "O Si Si Si O O O Si O O O O O O O Si O O Si Si O O Si O O Si O O Si O Si O Si O Si O O O Si O O O O O Si Si O O O Si O O O O Si O O Si O O O O O Si O Si O Si Si Si O O O O Hf O O O Hf Hf O Hf O Hf Hf O O Hf O O O O Hf O O O O Hf Hf O O O Hf O O Hf O O O O Hf O Hf Hf O O Hf Hf Hf O O O O O O O O O Hf O O Hf Hf Hf Hf O O O O Hf O O O O O O O O Nb O O O Nb O Cs O Cs O O Nb O Cs Cs Nb", "tags": "00010101100101010011101101110001011110000001000010010101011110101100010112121211111222221212111212222222112122211212121121221211112122121122211111111111111111111111", "positions_angstrom": [[7.743, 0.365, 5.514], [9.655, 6.299, 8.132], [7.18, 1.645, 6.389], [9.754, 6.552, 11.309], [1.966, 5.513, 5.716], [2.423, 3.261, 9.638], [10.245, 7.582, 7.348], [2.37, 9.498, 10.264], [2.769, 0.582, 10.487], [6.762, 8.245, 5.319], [7.498, 1.3, 7.967], [0.654, 1.88, 11.099], [8.402, 5.485, 7.482], [9.143, 7.996, 11.728], [0.429, 5.288, 8.054], [10.367, 1.431, 12.442], [3.124, 0.401, 6.74], [3.268, 7.054, 7.478], [0.812, 10.024, 14.598], [1.982, 5.519, 12.173], [9.155, 5.225, 12.064], [9.973, 4.476, 5.762], [4.073, 6.902, 10.888], [5.048, 6.648, 12.165], [5.882, 6.712, 7.307], [0.883, 9.741, 17.388], [0.925, 9.258, 10.974], [7.224, 10.283, 10.049], [1.796, 0.036, 7.61], [5.55, 1.588, 6.189], [4.544, 6.226, 8.065], [0.215, 8.95, 13.545], [3.195, 3.532, 8.157], [9.425, 6.461, 9.727], [10.08, 4.227, 13.001], [9.453, 2.727, 12.828], [10.473, 9.916, 16.016], [1.057, 1.199, 8.505], [6.973, 10.341, 8.516], [4.412, 6.795, 5.18], [4.245, 4.676, 7.682], [9.366, 8.758, 5.328], [4.045, 2.17, 8.265], [3.464, 8.425, 10.847], [7.913, 9.271, 5.908], [8.308, 4.665, 6.085], [7.144, 5.593, 5.281], [2.264, 9.379, 8.656], [10.166, 4.611, 14.541], [2.872, 6.86, 5.9], [5.365, 10.351, 8.158], [4.924, 6.546, 9.583], [7.734, 9.245, 7.557], [5.49, 5.626, 14.747], [6.051, 6.814, 5.695], [1.102, 4.178, 12.384], [7.751, 3.126, 6.059], [10.193, 9.19, 12.04], [0.671, 0.993, 13.803], [1.692, 6.909, 15.265], [4.128, 7.815, 14.234], [1.903, 3.441, 7.145], [0.791, 6.619, 11.877], [0.908, 4.65, 6.622], [3.06, 5.545, 13.396], [4.492, 6.335, 13.706], [0.64, 10.018, 6.639], [0.274, 8.526, 6.148], [4.538, 0.976, 7.307], [1.755, 1.777, 9.913], [1.712, 7.989, 5.51], [9.452, 0.148, 12.043], [8.155, 5.935, 19.236], [2.059, 5.931, 22.999], [9.71, 2.462, 20.695], [10.032, 2.436, 22.792], [0.506, 6.017, 19.269], [2.06, 9.432, 23.002], [4.419, 2.553, 20.714], [4.439, 5.93, 20.669], [4.432, 9.459, 16.531], [9.643, 5.912, 20.689], [2.793, 9.501, 19.45], [3.526, 9.43, 24.399], [6.19, 0.687, 23.297], [7.305, 2.438, 23.0], [4.778, 5.936, 22.815], [6.19, 7.685, 23.298], [5.784, 2.357, 19.278], [4.821, 0.684, 24.772], [5.66, 5.974, 19.008], [7.636, 4.187, 24.816], [9.684, 9.464, 20.673], [5.876, 4.252, 21.082], [0.618, 4.192, 21.129], [7.303, 9.437, 23.002], [1.745, 0.587, 17.489], [3.526, 2.43, 24.399], [8.782, 2.435, 24.38], [10.075, 7.686, 24.747], [7.634, 0.688, 24.815], [10.031, 5.935, 22.792], [3.524, 5.93, 24.397], [4.777, 9.436, 22.816], [6.938, 9.696, 15.214], [1.918, 0.9, 19.506], [2.378, 7.68, 24.816], [8.227, 2.344, 19.154], [2.378, 4.18, 24.815], [4.821, 7.682, 24.772], [0.946, 0.681, 23.28], [3.379, 7.655, 20.972], [1.902, 7.632, 19.499], [0.946, 4.18, 23.277], [3.423, 0.809, 20.973], [2.377, 0.68, 24.82], [7.067, 4.143, 19.351], [8.782, 5.934, 24.38], [1.771, 4.266, 19.36], [3.3, 4.243, 20.927], [10.076, 4.182, 24.748], [8.627, 7.718, 20.929], [10.073, 0.685, 24.748], [4.821, 4.184, 24.773], [5.902, 7.635, 21.136], [4.778, 2.437, 22.816], [5.959, 0.606, 21.134], [9.708, 6.392, 16.757], [4.392, 9.463, 20.712], [0.655, 7.852, 21.1], [2.06, 2.429, 23.001], [5.882, 5.958, 16.812], [0.945, 7.682, 23.277], [8.781, 9.435, 24.38], [7.104, 7.677, 19.51], [7.304, 5.936, 23.0], [0.205, 9.591, 18.878], [0.503, 2.495, 19.196], [7.636, 7.685, 24.814], [6.19, 4.186, 23.298], [10.031, 9.435, 22.792], [3.045, 2.564, 19.112], [0.624, 0.645, 21.115], [2.991, 5.964, 19.16], [8.574, 0.704, 20.937], [2.906, 5.773, 10.866], [6.852, 0.662, 17.553], [8.584, 4.143, 20.862], [6.279, 9.513, 16.825], [6.71, 4.272, 17.311], [1.397, 4.444, 17.234], [4.029, 6.717, 16.762], [0.548, 5.602, 16.027], [1.744, 8.334, 17.391], [4.001, 2.167, 16.318], [8.107, 9.501, 19.24], [9.087, 2.229, 16.361], [5.664, 9.416, 19.15], [2.325, 9.729, 14.966], [7.093, 0.741, 19.542], [6.848, 7.67, 17.295], [6.147, 9.621, 12.467], [7.385, 2.947, 10.362], [3.135, 8.098, 15.866]]}, "structure_after_r2SCAN": {"cell_angstrom": [10.5, 10.5, 30.0], "elements": "O Si Si Si O O O Si O O O O O O O Si O O Si Si O O Si O O Si O O Si O Si O Si O Si O O O Si O O O O O Si Si O O O Si O O O O Si O O Si O O O O O Si O Si O Si Si Si O O O O Hf O O O Hf Hf O Hf O Hf Hf O O Hf O O O O Hf O O O O Hf Hf O O O Hf O O Hf O O O O Hf O Hf Hf O O Hf Hf Hf O O O O O O O O O Hf O O Hf Hf Hf Hf O O O O Hf O O O O O O O O Nb O O O Nb O Cs O Cs O O Nb O Cs Cs Nb", "tags": "00010101100101010011101101110001011110000001000010010101011110101100010112121211111222221212111212222222112122211212121121221211112122121122211111111111111111111111", "positions_angstrom": [[7.743, 0.365, 5.514], [9.655, 6.299, 8.132], [7.18, 1.645, 6.389], [9.557, 6.901, 11.242], [1.966, 5.513, 5.716], [2.451, 3.326, 9.622], [10.245, 7.582, 7.348], [2.253, 9.627, 10.266], [2.694, 0.701, 10.488], [6.762, 8.245, 5.319], [7.498, 1.3, 7.967], [0.574, 2.182, 10.997], [8.402, 5.485, 7.482], [8.938, 8.372, 11.48], [0.429, 5.288, 8.054], [10.05, 1.856, 12.199], [3.124, 0.401, 6.74], [3.268, 7.054, 7.478], [0.25, 10.584, 14.478], [1.679, 5.825, 12.197], [8.834, 5.689, 12.04], [9.973, 4.476, 5.762], [3.865, 7.006, 10.886], [4.73, 6.866, 12.247], [5.882, 6.712, 7.307], [0.193, 10.504, 17.303], [0.766, 9.53, 10.917], [7.124, 10.244, 10.056], [1.796, 0.036, 7.61], [5.55, 1.588, 6.189], [4.544, 6.226, 8.065], [-0.32, 9.479, 13.426], [3.195, 3.532, 8.157], [9.384, 6.61, 9.67], [9.702, 4.588, 12.887], [9.073, 3.14, 12.449], [9.872, 10.549, 15.86], [1.057, 1.199, 8.505], [6.973, 10.341, 8.516], [4.412, 6.795, 5.18], [4.245, 4.676, 7.682], [9.366, 8.758, 5.328], [4.045, 2.17, 8.265], [3.295, 8.532, 10.845], [7.913, 9.271, 5.908], [8.308, 4.665, 6.085], [7.144, 5.593, 5.281], [2.264, 9.379, 8.656], [9.727, 4.924, 14.44], [2.872, 6.86, 5.9], [5.365, 10.351, 8.158], [4.766, 6.557, 9.621], [7.734, 9.245, 7.557], [5.066, 6.29, 14.841], [6.051, 6.814, 5.695], [0.754, 4.512, 12.351], [7.751, 3.126, 6.059], [9.926, 9.603, 11.84], [0.154, 1.52, 13.659], [1.021, 7.577, 15.192], [3.529, 8.322, 14.106], [1.903, 3.441, 7.145], [0.565, 6.978, 11.868], [0.908, 4.65, 6.622], [2.654, 5.923, 13.49], [4.026, 6.831, 13.759], [0.64, 10.018, 6.639], [0.274, 8.526, 6.148], [4.538, 0.976, 7.307], [1.698, 1.882, 9.89], [1.712, 7.989, 5.51], [9.212, 0.566, 11.676], [7.35, 6.921, 19.21], [1.163, 6.928, 22.954], [8.872, 3.428, 20.652], [9.136, 3.432, 22.748], [-0.319, 6.976, 19.189], [1.164, 10.428, 22.957], [3.562, 3.541, 20.684], [3.594, 6.92, 20.618], [3.827, 10.12, 16.372], [8.825, 6.909, 20.638], [1.958, 10.486, 19.394], [2.629, 10.427, 24.354], [5.294, 1.684, 23.252], [6.409, 3.435, 22.955], [3.881, 6.933, 22.77], [5.294, 8.682, 23.253], [4.964, 3.347, 19.28], [3.924, 1.681, 24.727], [4.882, 6.945, 18.98], [6.74, 5.184, 24.771], [8.859, 10.419, 20.588], [5.002, 5.245, 21.063], [-0.241, 5.184, 21.076], [6.406, 10.433, 22.958], [0.864, 1.457, 17.432], [2.629, 3.426, 24.354], [7.886, 3.432, 24.335], [9.178, 8.682, 24.702], [6.738, 1.685, 24.77], [9.135, 6.931, 22.747], [2.628, 6.927, 24.352], [3.881, 10.432, 22.771], [6.378, 10.734, 15.254], [1.101, 1.892, 19.431], [1.481, 8.676, 24.771], [7.409, 3.306, 19.143], [1.481, 5.177, 24.77], [3.925, 8.678, 24.728], [0.049, 1.677, 23.235], [2.503, 8.632, 20.923], [1.059, 8.599, 19.446], [0.049, 5.177, 23.233], [2.56, 1.797, 20.921], [1.481, 1.677, 24.775], [6.269, 5.105, 19.396], [7.886, 6.931, 24.335], [0.949, 5.25, 19.334], [2.436, 5.227, 20.886], [9.18, 5.179, 24.703], [7.761, 8.726, 20.897], [9.177, 1.682, 24.703], [3.925, 5.181, 24.729], [5.018, 8.628, 21.092], [3.882, 3.434, 22.772], [5.085, 1.576, 21.09], [8.866, 6.906, 16.394], [3.535, 10.432, 20.667], [-0.221, 8.803, 21.052], [1.164, 3.426, 22.957], [5.32, 6.838, 16.852], [0.049, 8.678, 23.233], [7.885, 10.431, 24.335], [6.275, 8.669, 19.499], [6.408, 6.932, 22.956], [-0.583, 10.225, 18.735], [-0.319, 3.467, 19.155], [6.739, 8.682, 24.769], [5.294, 5.183, 23.253], [9.134, 10.432, 22.748], [2.231, 3.537, 19.048], [-0.238, 1.59, 21.001], [2.181, 6.938, 19.093], [7.715, 1.65, 20.901], [2.66, 5.916, 10.907], [5.949, 1.665, 17.544], [7.754, 5.122, 20.852], [5.614, 10.451, 16.812], [6.02, 5.133, 17.365], [0.666, 5.277, 17.198], [3.392, 7.354, 16.653], [-0.144, 6.229, 15.842], [1.17, 9.175, 17.288], [3.334, 3.192, 16.357], [7.306, 10.504, 19.122], [8.398, 2.949, 16.41], [4.847, 10.375, 19.115], [1.774, 10.332, 14.804], [6.238, 1.722, 19.529], [6.194, 8.63, 17.292], [6.307, 9.418, 12.675], [6.591, 2.543, 10.646], [2.521, 8.738, 15.767]]}, "run_times": ["melt and quench of 2 cells with the learned potential PET-MAD, 64 runs (164 atoms): 2,175 to 7,073 s each on 4 vCPUs (AMD EPYC, Intel Xeon).", "r²SCAN relaxation, 127 runs (164 atoms): 113 to 1,420 s each on 16 vCPUs (AMD EPYC, Intel Xeon).", "HSE06 single point, 4 runs (164 atoms): 481 to 994 s each on 16 vCPUs (AMD EPYC, Intel Xeon)."]}